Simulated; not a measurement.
{"material": "Pm-3m MgAu(111) on Fm-3m Th(111)", "family": "joints between two conductors", "design": {"substrate": "Th", "film": "MgAu", "fit": 1}, "method": "One abrupt interface between two stoichiometric slabs in vacuum, at 0 K, with the film strained to the substrate. Indices are on the axes of each space group's standard setting. Each crystal was relaxed beforehand in r²SCAN+rVV10 in VASP. The learned potential PET-MAD ranked its faces and endings, and with D3 chose the arrangement, and but for magnetic metals and some other magnets set the film's thinning and inner displacements and each slab's far face, which DFT holds as they are. r²SCAN+rVV10 in our DFT code (PAW, 480 eV, dipole correction) relaxed up to 6 Å on each side of the interface, and the same atoms of each slab alone, for up to three pairs of endings. The values are those of the pair with the highest work of separation less the cost of its two cuts, which is the potential's less what the bare slabs gain in DFT.", "check_against_measurements": {"summary": "The works were compared with published values for 30 pairs. The 6 pairs of solid elements, whose values rest on estimated surface energies, were 0.27 J/m² off (root mean square), but the 24 of a metal on a carbide, nitride or boride, mostly measured as liquid drops and then raised by 28% (the median by which the solid metals' calculated surface energies exceed their liquids' measured surface tensions), were 1.3 J/m² too high on average, and their differences hardly beat predicting none (1.15 against 1.26 J/m²). The work functions of 41 faces, nearly all of elements, were 0.31 eV off, and 0.11 eV too low on average. Works between other compounds, and the distance, are unchecked. About a fifth of the library was added after this comparison: most of its magnets, ordered alloys and semimetals, every crystal of over 24 atoms, and those with Pr, Nd or a noble gas.", "properties": {"work of separation": {"bar": "missed, with an error in a change of 1.18 J/m², against a bar of 0.45 and 1.44 for predicting no change", "least_change_taken_as_resolved": "1.45 J/m²"}, "contact potential": {"bar": "missed, with an error in a change of 0.41 eV, against a bar of 0.30 and 0.82 for predicting no change", "least_change_taken_as_resolved": "0.45 eV"}}}, "warnings": ["Nothing tests how far the two crystals would react in time, or whether this interface could be grown. Other faces, endings or oxygen contents can give very different values."], "caution": "Some of these results are doubtful; see the notes after them.", "substrate": {"formula": "Th", "space_group": "Fm-3m", "lattice_lengths_A": [5.022, 5.022, 5.022], "face": "(111)", "cells_in_the_ending": 1, "outer_planes_before_relaxing": "Th, Th at 2.9 Å", "bare_work_function_eV": 3.59}, "film": {"formula": "MgAu", "space_group": "Pm-3m", "lattice_lengths_A": [3.253, 3.253, 3.253], "face": "(111)", "cells_in_the_ending": 1, "outer_planes_before_relaxing": "Au, Mg at 0.9 Å, Au at 1.9 Å, Mg at 2.8 Å", "on_the_relaxed_bare_face": "each element's outermost atom lies at a depth of 0.0 Å for Au and 0.5 Å for Mg", "note": "The lattice lengths are the unstrained crystal's, and the bare levels the strained film's.", "bare_work_function_eV": 4.32}, "fit": "4 cells of MgAu(111) on 7 of Th(111), with [01-1] along [2-31], in 76.4 Å² and 84 atoms; the film is strained by +2.1% and +2.1% in the plane and −0.9% along its normal", "values": {"work_of_separation_J_per_m2": 2.37, "shortest_distance_across_A": 2.92, "contact_potential_eV": 0.73}, "standard_errors": {}, "definitions": {"work_of_separation_J_per_m2": "The energy to part the interface into two relaxed slabs, with the film still strained.", "shortest_distance_across_A": "The shortest distance between an atom of the substrate and one of the film.", "contact_potential_eV": "The film's work function less the substrate's, on the bare faces that join."}, "search": ["the learned potential PET-MAD, with D3's dispersion, relaxed 32 placings of 2 pairs of endings, and has a work of separation of 2.60 J/m² for this one", "MgAu ends, before relaxing and in one cell of its face, in Au, Mg at 0.9 Å, Au at 1.9 Å, Mg at 2.8 Å"], "other_endings": ["in the same DFT with MgAu ending in Mg, Au at 0.9 Å, Mg at 1.9 Å, Au at 2.8 Å, which ranks 0.55 J/m² behind: contact potential −0.08 eV and work of separation 1.82 J/m², with a bare work function of 3.51 eV for MgAu and Au–Th nearest across (its joined cell's furthest atom, of Au, moved 1.14 Å)"], "bonding": "shortest distance across 2.92 Å (Au–Th, the film's atom first); contacts within 1.17 times their covalent radii and 0.7 Å of both atoms' shortest: Au–Th 19.6 per nm² at 2.92–3.41 Å, Mg–Th 6.5 per nm² at 3.39–3.61 Å", "structure": {"cell_A": [[-1.776, 9.226, 0.0], [-7.102, -6.15, 0.0], [0.0, 0.0, 35.84]], "symbols": "Th Th Th Th Th Th Th Th Th Th Th Th Th Th Th Th Th Th Th Th Th Th Th Th Th Th Th Th Mg Au Mg Au Mg Au Mg Au Mg Au Mg Au Mg Au Mg Au Mg Au Mg Au Mg Au Mg Au Mg Au Mg Au Mg Au Mg Au Mg Au Mg Au Mg Au Mg Au Mg Au Mg Au Mg Au Mg Au Mg Au Mg Au Mg Au Mg Au", "substrate_atoms": 28, "positions_from_the_learned_potential_A": [[-3.55, 6.19, 6.62], [-3.55, -2.04, 9.37], [-5.26, -0.93, 12.12], [-5.77, -2.82, 14.93], [-3.55, 0.04, 6.62], [-5.33, 1.03, 9.37], [-7.06, 2.13, 12.14], [-6.7, 0.48, 15.07], [-7.1, -6.11, 6.62], [-1.78, 1.03, 9.37], [-3.58, 2.15, 12.71], [-3.48, -0.4, 15.18], [-1.78, 3.11, 6.62], [-3.55, 4.11, 9.37], [-5.4, 5.19, 12.33], [-5.61, 3.78, 15.71], [-5.33, 3.11, 6.62], [-7.1, 4.11, 9.37], [-7.15, -4.09, 12.12], [-1.92, 9.09, 14.75], [-5.33, -3.04, 6.62], [-7.1, -2.04, 9.37], [-1.56, 5.11, 12.33], [-1.77, 2.75, 15.78], [-7.1, 0.04, 6.62], [-1.78, 7.18, 9.37], [-1.8, -1.04, 12.07], [-3.15, 5.91, 14.94], [-6.73, 1.63, 29.22], [-4.07, 2.15, 28.41], [-4.96, -0.42, 27.54], [-6.73, 1.63, 26.48], [-4.07, 2.15, 25.63], [-4.96, -0.42, 24.7], [-6.73, 1.64, 23.75], [-4.07, 2.15, 22.82], [-4.95, -0.4, 21.84], [-6.77, 1.63, 21.02], [-4.09, 2.12, 20.05], [-4.95, -0.46, 18.93], [-6.83, 1.61, 18.31], [-4.18, 1.78, 17.28], [-2.3, 0.09, 29.22], [-6.73, -5.54, 28.41], [-2.3, 7.27, 27.54], [-2.29, 0.09, 26.48], [-6.73, -5.54, 25.63], [-2.29, 7.27, 24.7], [-2.29, 0.1, 23.75], [-6.73, -5.54, 22.82], [-2.3, 7.27, 21.84], [-2.26, 0.1, 21.0], [-6.73, -5.54, 20.1], [-2.29, 7.32, 17.5], [-2.19, 0.04, 18.28], [-6.59, -5.29, 17.39], [-5.85, -2.98, 29.22], [-3.18, -2.47, 28.41], [-5.85, 4.2, 27.54], [-5.85, -2.98, 26.48], [-3.18, -2.47, 25.63], [-5.84, 4.2, 24.7], [-5.85, -2.98, 23.75], [-3.18, -2.46, 22.82], [-5.84, 4.2, 21.88], [-5.82, -2.95, 21.04], [-3.16, -2.45, 20.03], [-5.84, 4.16, 19.02], [-5.86, -2.93, 18.31], [-3.36, -2.65, 17.24], [-3.18, 4.71, 29.22], [-7.62, -0.93, 28.41], [-1.41, 2.66, 27.54], [-3.18, 4.71, 26.48], [-7.62, -0.93, 25.63], [-1.41, 2.66, 24.7], [-3.18, 4.71, 23.75], [-7.62, -0.93, 22.82], [-1.41, 2.67, 21.89], [-3.19, 4.73, 20.99], [-7.64, -0.91, 20.07], [-1.46, 2.63, 19.04], [-3.23, 4.7, 18.27], [-7.68, -1.15, 17.34]], "relaxed_positions_A": [[-3.55, 6.19, 6.62], [-3.55, -2.04, 9.37], [-5.32, -1.04, 12.18], [-5.33, -3.08, 15.12], [-3.55, 0.04, 6.62], [-5.33, 1.03, 9.37], [-7.06, 2.06, 12.21], [-7.02, 0.14, 14.93], [-7.1, -6.11, 6.62], [-1.78, 1.03, 9.37], [-3.54, 2.05, 12.36], [-3.6, -0.0, 15.26], [-1.78, 3.11, 6.62], [-3.55, 4.11, 9.37], [-5.32, 5.13, 12.2], [-5.25, 3.22, 15.31], [-5.33, 3.11, 6.62], [-7.1, 4.11, 9.37], [-7.1, -4.11, 12.15], [-1.87, 9.22, 14.91], [-5.33, -3.04, 6.62], [-7.1, -2.04, 9.37], [-1.75, 5.07, 12.2], [-1.63, 2.99, 15.31], [-7.1, 0.04, 6.62], [-1.78, 7.18, 9.37], [-1.81, -1.02, 12.19], [-3.44, 6.08, 14.92], [-6.29, 1.6, 29.31], [-3.62, 2.11, 28.5], [-4.51, -0.45, 27.62], [-6.29, 1.6, 26.57], [-3.62, 2.11, 25.72], [-4.51, -0.45, 24.79], [-6.29, 1.6, 23.84], [-3.62, 2.12, 22.91], [-4.48, -0.45, 21.97], [-6.28, 1.54, 21.04], [-3.62, 2.11, 20.23], [-4.42, -0.39, 19.16], [-6.25, 1.48, 18.25], [-3.51, 2.05, 17.55], [-1.85, 0.06, 29.31], [-6.29, -5.57, 28.5], [-1.85, 7.24, 27.62], [-1.85, 0.06, 26.57], [-6.29, -5.57, 25.72], [-1.85, 7.24, 24.79], [-1.85, 0.07, 23.84], [-6.29, -5.57, 22.91], [-1.84, 7.24, 21.93], [-1.78, 0.08, 21.0], [-6.23, -5.63, 20.13], [-1.76, 7.21, 17.34], [-1.62, 0.05, 18.22], [-5.83, -5.4, 17.38], [-5.4, -3.01, 29.31], [-2.73, -2.5, 28.5], [-5.4, 4.16, 27.62], [-5.4, -3.01, 26.57], [-2.73, -2.5, 25.72], [-5.4, 4.16, 24.79], [-5.4, -3.01, 23.84], [-2.74, -2.5, 22.91], [-5.39, 4.16, 21.97], [-5.43, -3.03, 21.16], [-2.71, -2.49, 20.15], [-5.32, 4.14, 19.15], [-5.38, -3.0, 18.5], [-3.04, -2.28, 17.38], [-2.74, 4.67, 29.31], [-7.17, -0.96, 28.5], [-0.96, 2.62, 27.62], [-2.73, 4.67, 26.57], [-7.17, -0.96, 25.72], [-0.96, 2.63, 24.79], [-2.74, 4.68, 23.84], [-7.17, -0.96, 22.91], [-0.98, 2.64, 21.98], [-2.75, 4.7, 21.03], [-7.19, -0.96, 20.13], [-0.99, 2.58, 19.19], [-2.82, 4.75, 18.22], [-7.23, -1.41, 17.4]], "largest_force_eV_per_A": 0.079}, "notes_on_the_results": {"warnings": ["The joined cell has rearranged, moving an atom of Au in MgAu by 1.8 Å, and another search could end elsewhere.", "The crystals have begun to react or mix, and the values include that. These atoms have lost at least half of their shortest bonds to their own crystal, and are bonded to the other: 1 Au of MgAu (from Mg to Th)."]}, "run_times": ["structure search with the learned potential PET-MAD and D3 (84 atoms): 146 s on 16 vCPUs (AMD EPYC).", "r²SCAN+rVV10 relaxation of a slab in our DFT code, 5 runs (56 to 84 atoms): 64 to 780 s each on 16 vCPUs (AMD EPYC, Intel Xeon).", "r²SCAN+rVV10 single point of a slab in our DFT code, 4 runs (56 to 84 atoms): 53 to 210 s each on 16 vCPUs (AMD EPYC, Intel Xeon).", "r²SCAN+rVV10 relaxation of a slab in our DFT code (28 atoms): 224 s on 16 vCPUs (Intel Xeon).", "r²SCAN+rVV10 single point of a slab in our DFT code (28 atoms): 80 s on 16 vCPUs (AMD EPYC)."]}